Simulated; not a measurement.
{"property": "capture of carriers at a defect's level", "host": "α-Al₂O₃", "formula": "Al2O3", "space_group": "R-3c", "defect": "La on a site of Al next to Zr on a site of Al", "symbol": "La_Al–Zr_Al", "level": "(-1/-2)", "series": ["Capture at the levels of La_Al–Zr_Al in α-Al₂O₃", "Capture at the (-1/-2) level of La_Al in α-Al₂O₃, alone and with a neighbouring defect", "Capture at the (-1/-2) level of Zr_Al in α-Al₂O₃, alone and with a neighbouring defect"], "method": "Every value is calculated by DFT, and not measured, in our plane-wave PAW DFT code. Each is under its method's name: the screened hybrid HSE06; DD-r²SCAN, which is r²SCAN with a share of 1/ε∞ = 0.322 of unscreened exact exchange; the middle-range hybrid HISS; or plain r²SCAN, whose gap is too narrow. The cell has 190 sites, on r²SCAN's lattice, with one mean-value k-point and smooth cutoffs centred on 510 eV (HSE06 and HISS) and 540 eV (DD-r²SCAN and r²SCAN). Each charge's start came from a search of many sites, shapes and spins in r²SCAN and HSE06, on an earlier build. HSE06 relaxed those starts. To find two states that a downhill path joins, one charge's structure is then given the other charge and relaxed. Each method relaxed both states at those spins, and followed each along the line through the minima, with closed shells kept unpolarised. Lower electronic states were searched for at both minima's structures, and not at the other points. The points take a looser SCF tolerance than the default, which moved a test's energy by under 0.2 meV. Where the carrier leaves its orbital on the defect, the difference of the two curves is extended as a straight line. Levels have Kumagai and Oba's correction (Phys. Rev. B 89, 195205), and count from that method's own band edges. The ions beyond the cell are added, as a second vibration that a point charge displaces, to the relaxation energies, Huang–Rhys factors, light, barriers and cross-sections. Cross-sections follow Alkauskas, Yan and Van de Walle (Phys. Rev. B 90, 075202), on each method's anharmonic curves. All take HSE06's electron–phonon coupling with the bands within 26 meV of the edge, uncorrected for the cell's charge, and a point charge's Sommerfeld factor at HSE06's harmonic mean mass. That analysis is by our own code. There is no spin–orbit coupling, dispersion term, vibrational entropy or narrowing of the gap by vibrations.", "lab_check": {"result": "This kind missed most of the marks that were set before it was compared with measurements. Only its levels passed. The figures are HSE06's, mostly for Si, Ge and GaN, and no gate oxide or silicon nitride was checked.", "levels": "Passed in HSE06 and DD-r²SCAN, and missed in the other two. 55 of 57 were found, and missed by 0.13 eV on average (10% of the gap), and by up to 0.67. DD-r²SCAN's missed by 0.13, HISS's by 0.18 and r²SCAN's by 0.28. Differences within a host missed by 0.14 eV, which is 90% of their mean size, though those over 0.2 eV had the right sign in 93% of pairs. The only three in oxides (Ga₂O₃ and ZnO) were all about 0.4 eV too shallow (34 to 71% of their depth). HSE06's gaps of GaN and AlN are 8% too narrow, and the other hybrids' 5 to 16% too wide. Oxides' gaps may be further off.", "relaxation_energies": "Missed. 20 were too large by 0.17 eV on average (53% of the measured mean), as an offset and not a factor, and the other hybrids' were larger still. In GaN about 0.07 eV of that comes from how the measured ones are defined. Changes within a host were good to 28%, and those over 0.1 eV had the right sign in 96% of pairs. Ten phonon energies were 37% too low, largely as they leave out the ions beyond the cell.", "light": "Missed. All 16 energies were too low, by 0.45 eV on average (17%; DD-r²SCAN's missed by 12% and HISS's by 11%) and by up to 1.3 in ZnO, though changes over 0.2 eV within a host all had the right sign. Ten widths in GaN were within 11% on average, but their order was unreliable.", "cross_sections": "Missed badly. 30 of 44 got a value. The 16 that release under three times their relaxation energy were off by a median factor of 10, and by up to 10⁵. The other 14 were off by a median factor of about 6,000, and by up to 10¹⁰ or more, nearly all too low, as were all 7 at attractive centres.", "barriers": "Missed. The cross-sections' own had a value for only 11, which missed by 0.02 eV on average, or as much as their size. Of the 16 classical barriers on the curves, 8 were under 0.1 eV, and the rest were 0.12 to 2.3 eV. So a high barrier or a small cross-section here doesn't show that the real capture is slow."}, "known_error": "A random sample, of 69 levels of 25 defects, was repeated in HSE06 in a cell about twice as large, at one k-point. In gaps over 2 eV the levels moved by 0.3% of the gap on average, the relaxation energies by 1.5% of their mean and the barriers by 5% of theirs. In narrower gaps those were 1.3%, 7% and 27%, the last mostly in a few cases. Cross-sections typically moved under twofold, but at worst by over 10⁵ (in Ge). By the later, fuller set of those repeats, about one in nine distances between the minima, and one in seven Huang–Rhys factors, moved by 10% or more. Searching 26 crossings in all coordinates changed their barriers by about 20% of their mean, and lowered 5 by over 0.1 eV. In a small cell, VASP's HSE06 repeated 172 sums of the two relaxation energies to 0.3% of their mean in the wider gaps, and to 0.5% in the narrower. In one more it ended in another electronic state, and was 55% higher. A barrier that rests on an extended curve is rough. Searching 61 defects again, with three times the random moves, found a lower state at 7 of their 183 stable charges (4%).", "definitions": "Q is the mass-weighted distance along the straight line from the higher charge's minimum (x = 0) to the lower's (x = 1). A charge's relaxation energy is its energy at the other's structure above its own minimum. Its phonon energy is from the cell's curvature along Q about that minimum, and its Huang–Rhys factor counts the phonons in its relaxation. A barrier on the curves is the least classical energy at which the two states meet, with the carrier at its band's edge. Tunnelling or a crossing off the line can make a real activation energy far lower, and a repulsive centre's field adds to it. Marcus's is (released − λ)²/4λ, for the mean relaxation energy λ, where the two are within twofold. A capture is inverted if it releases more than the final charge's relaxation energy. Light's energies are vertical ones, between the level and that band's edge. They're given where they lie in the gap and both charges keep the carrier on the defect, and don't show that it glows. A width is at half height, for a Gaussian. It takes one vibration along the line for all those in the cell, and so is narrower than they would give wherever soft and stiff ones both take part. A cross-section is for direct capture by many phonons alone, into one final structure, and is the coefficient over √(3kT/m), with the density-of-states mass. It leaves out capture through excited or hydrogen-like states, other vibrations, Auger capture and light, so a real one can be far larger. The carrier is taken to be in its band, though many oxides trap holes by themselves. A host's atom between the sites, with an empty site beside it, has sometimes just swung aside by about 1 Å, with its bonds whole. A small v is a vacancy.", "notes_with_values_in_HSE06_unless_they_name_another_method": ["Some of these results are doubtful; see the notes after them."], "band_gap_eV": {"HSE06": 8.11, "DD-r²SCAN": 10.15, "HISS": 9.45, "r²SCAN": 7.15}, "level_above_valence_band_eV": {"HSE06": 7.97, "DD-r²SCAN": 9.22, "HISS": 8.79, "r²SCAN": 7.19}, "distance_between_the_minima_u½Å": {"HSE06": 3.74, "DD-r²SCAN": 3.76, "HISS": 3.82, "r²SCAN": 3.59}, "longest_move_of_an_atom_Å": {"HSE06": 0.44, "DD-r²SCAN": 0.45, "HISS": 0.46, "r²SCAN": 0.42}, "part_of_each_relaxation_energy_from_ions_beyond_the_cell_eV": 0.39, "states": [{"charge": -1, "net_spin_μB": 2, "structure_in_HSE06": "One La lies 0.40 Å from a 6-fold site of Al, with 8 O at 2.16 to 3.06 Å and 1 Zr at 2.79 Å. One Zr lies on a 6-fold site of Al, with 6 O at 2.08 to 2.24 Å. Those two atoms are 2.79 Å apart.", "relaxation_energy_eV": {"HSE06": 1.9, "DD-r²SCAN": 1.98, "HISS": 2.02, "r²SCAN": 1.79}, "phonon_energy_meV": {"HSE06": 36, "DD-r²SCAN": 37, "HISS": 37, "r²SCAN": 35}, "Huang_Rhys_factor": {"HSE06": 46.0, "DD-r²SCAN": 47.0, "HISS": 48.0, "r²SCAN": 43.0}}, {"charge": -2, "net_spin_μB": 1, "structure_in_HSE06": "One La lies 0.31 Å from a 6-fold site of Al, with 8 O at 2.18 to 3.14 Å and 1 Zr at 2.72 Å. One Zr lies on a 6-fold site of Al, with 6 O at 2.08 to 2.27 Å. Those two atoms are 2.72 Å apart.", "relaxation_is_a_rough_one_from_an_extended_curve_in": "r²SCAN", "relaxation_energy_eV": {"HSE06": 1.27, "DD-r²SCAN": 1.32, "HISS": 1.34, "r²SCAN": 1.3}, "phonon_energy_meV": {"HSE06": 34, "DD-r²SCAN": 35, "HISS": 35, "r²SCAN": 34}, "Huang_Rhys_factor": {"HSE06": 29.0, "DD-r²SCAN": 30.0, "HISS": 31.0, "r²SCAN": 31.0}}], "electron_capture": {"reaction": "La_Al–Zr_Al(-1) + e⁻ → La_Al–Zr_Al(-2)", "centre": "repulsive", "energy_released_eV": {"HSE06": 0.14, "DD-r²SCAN": 0.93, "HISS": 0.66, "r²SCAN": -0.04}, "barrier_on_the_curves_eV": {"DD-r²SCAN": 0.06}, "Marcus's_barrier_eV": {"HSE06": 0.33, "DD-r²SCAN": 0.08, "HISS": 0.15, "r²SCAN": 0.4}, "absorbed_light_that_frees_the_carrier_eV": {"HSE06": 2.04, "DD-r²SCAN": 2.91, "HISS": 2.68, "r²SCAN": 1.76}, "direct_multiphonon_cross_section_at_300_K_cm²": {"HSE06": 4.4e-23, "DD-r²SCAN": 2e-17, "HISS": 4.5e-19, "r²SCAN": 2e-24}, "its_range_among_the_hybrids_in_decades": 5.7, "in_HSE06": {"coupling_eV_per_u½Å": 0.02, "coupling_taken_at": "La_Al–Zr_Al(-2)", "Sommerfeld_factor_at_300_K": 0.011, "coefficient_at_300_K_cm³_per_s": 8.3e-16, "cross_section_cm²": {"150 K": "under 1e-24", "450 K": 3.9e-21}, "its_activation_energy_near_300_K_eV": 0.33}}, "hole_capture": {"reaction": "La_Al–Zr_Al(-2) + h⁺ → La_Al–Zr_Al(-1)", "centre": "attractive", "energy_released_eV": {"HSE06": 7.97, "DD-r²SCAN": 9.22, "HISS": 8.79, "r²SCAN": 7.19}, "barrier_on_the_curves_eV": {"HSE06": "over 2.5", "DD-r²SCAN": "over 2.5", "HISS": "over 2.5", "r²SCAN": "over 2.5"}, "Marcus's_barrier_eV": {"HSE06": "over 2.5", "DD-r²SCAN": "over 2.5", "HISS": "over 2.5", "r²SCAN": "over 2.5"}, "emitted_light_eV": {"HSE06": 6.07, "DD-r²SCAN": 7.24, "HISS": 6.77, "r²SCAN": 5.39}, "its_width_at_0_K_eV": {"HSE06": 0.68, "DD-r²SCAN": 0.69, "HISS": 0.69, "r²SCAN": 0.67}, "doubts_on_the_cross_section": "In HSE06 the capture releases over three times its relaxation energy, where one vibration gives far too little, and other routes usually take over. An attractive centre often captures much faster through its hydrogen-like states.", "direct_multiphonon_cross_section_at_300_K_cm²": {"HSE06": "under 1e-24", "DD-r²SCAN": "under 1e-24", "HISS": "under 1e-24", "r²SCAN": "under 1e-24"}, "in_HSE06": {"coupling_eV_per_u½Å": 0.032, "coupling_taken_at": "La_Al–Zr_Al(-2)", "Sommerfeld_factor_at_300_K": 31.0}}, "agreement_between_methods": {"the_level_lies": {"in the gap's upper half": "HSE06, DD-r²SCAN and HISS", "outside the gap": "r²SCAN"}, "the_lower_barrier_on_the_curves_is": {"the electron's": "HSE06, DD-r²SCAN, HISS and r²SCAN"}, "the_electron's_capture_is": {"not inverted": "HSE06, DD-r²SCAN, HISS and r²SCAN"}, "the_hole's_capture_is": {"inverted": "HSE06, DD-r²SCAN, HISS and r²SCAN"}, "range_of_λ_among_the_hybrids_as_percent_of_its_mean": 6}, "atoms_in_HSE06": {"orbital_that_takes_the_carrier": "By Löwdin's projections at x = 0.5 and one k-point, which can make like atoms differ, it has 46% on Zr1 (mostly d), 27% on La1 (mostly d) and 8% on Al2 (mostly p), and 1% on the half of the atoms that is furthest from the defect.", "bonds_and_near_distances_that_change_most_Å_from_-1_to_-2": ["O13–Al2 2.011 → 2.459", "Al2–O14 1.954 → 2.312", "O10–La1 3.014 → 3.184", "O11–La1 3.059 → 3.189", "O12–La1 3.130 → 3.027", "Al1–O1 1.943 → 1.853"], "columns": "atom | place at x = 0, in Å from the defect's middle | move to x = 1, in Å | moments at x = 0 and 1, in μB | Bader charges likewise", "nearest_atoms": ["La1 | 1.13 0.66 0.48 | 0.06 -0.07 -0.11 | 0.35 0.20 | 1.86 1.72", "Zr1 | -1.13 -0.66 -0.48 | 0.08 -0.04 -0.01 | 1.10 0.59 | 1.83 1.39", "O1 | -0.32 -2.40 -1.26 | -0.13 -0.12 -0.01 | 0.05 0.01 | -1.68 -1.70", "O2 | -0.24 0.95 -1.47 | -0.01 0.04 -0.01 | 0.06 0.02 | -1.62 -1.62", "O3 | -3.07 -0.47 -1.32 | 0.04 -0.01 0.00 | 0.06 0.03 | -1.69 -1.69", "O4 | 0.11 -1.11 1.19 | -0.03 0.04 0.07 | 0.05 0.02 | -1.60 -1.61", "O5 | 0.24 2.59 0.95 | 0.03 -0.05 -0.01 | 0.01 0.00 | -1.65 -1.67", "O6 | -2.01 0.67 1.04 | 0.03 -0.01 -0.01 | 0.04 0.01 | -1.67 -1.67", "O7 | 3.28 0.59 0.96 | 0.04 0.01 0.02 | 0.01 0.01 | -1.66 -1.67", "O8 | -2.03 -2.06 1.03 | -0.01 -0.01 -0.01 | 0.02 0.01 | -1.67 -1.67", "O9 | 2.09 -0.57 -1.38 | 0.26 0.13 -0.11 | 0.03 -0.01 | -1.68 -1.70", "Al1 | -1.18 -3.45 0.13 | -0.05 -0.03 -0.02 | 0.02 0.01 | 2.59 2.58", "O10 | -0.43 0.82 3.05 | -0.02 0.01 0.04 | 0.00 0.00 | -1.72 -1.72", "O11 | 2.09 2.07 3.02 | 0.01 0.00 0.02 | 0.00 0.00 | -1.72 -1.73", "O12 | 2.85 -1.92 0.93 | -0.01 0.03 0.01 | 0.00 0.00 | -1.72 -1.72", "Al2 | 1.26 -2.03 -2.09 | -0.10 0.24 0.36 | 0.03 -0.01 | 2.59 2.44", "O13 | 0.48 -3.31 -3.44 | -0.05 -0.05 -0.04 | 0.00 0.00 | -1.72 -1.71", "O14 | 2.67 -2.06 -3.44 | 0.01 0.01 -0.02 | 0.00 0.00 | -1.73 -1.72"]}, "curves_in_HSE06": {"columns": "x | Q in u½Å | the cell's energy in eV above its own minimum, of La_Al–Zr_Al(-1) | of La_Al–Zr_Al(-2). Brackets mark a point that the curve leaves out, as one charge's electrons are changing their state there or before it, and a dash one that wasn't obtained.", "points": ["-0.91 | -3.40 | 2.635 | –", "-0.70 | -2.62 | 1.432 | –", "-0.49 | -1.82 | 0.632 | –", "-0.28 | -1.06 | 0.195 | (1.131)", "0.00 | 0.00 | 0.000 | (0.874)", "0.25 | 0.93 | 0.115 | 0.611", "0.50 | 1.87 | 0.412 | 0.334", "0.75 | 2.80 | 0.861 | 0.101", "1.00 | 3.74 | 1.502 | 0.000", "1.31 | 4.89 | 2.668 | 0.217", "1.50 | 5.60 | 3.660 | 0.627", "1.72 | 6.42 | 5.089 | 1.425", "1.94 | 7.24 | 6.850 | 2.622"]}, "host_crystal": {"primitive_cell_Å": ["-4.7596 0.0000 0.0000", "2.3798 -4.1219 0.0000", "-2.3798 1.3740 4.3321"], "supercell_matrix": [[-2, -3, -1], [0, 2, -1], [3, 0, -1]], "nearest_image_Å": 12.7, "means_over_directions_in_r²SCAN": {"optical_permittivity": 3.1, "static_permittivity": 10.1, "mean_longitudinal_optical_phonon_meV": 108}, "masses_of_one_band_and_valley_in_HSE06": {"electron": {"density_of_states": 0.38, "harmonic_mean": 0.38}, "hole": {"density_of_states": 2.1, "harmonic_mean": 0.9}}}, "notes_on_the_results": {"notes_with_values_in_HSE06_unless_they_name_another_method": ["At the other charge's structure La_Al–Zr_Al(-2) has a lower electronic state than the one whose values are given: by 0.25 eV in DD-r²SCAN (net spin 3 μB) and 0.19 eV in HISS (net spin 3 μB).", "In HSE06 the carrier changes its orbital on the defect between the minima. The curves keep to one orbital, so barriers beyond that change are less sure.", "In r²SCAN the level lies outside the gap, so one of the two charges would give up its carrier to a band."]}, "run_times": ["HSE06 relaxation and search for lower electronic states in our DFT code, 3 runs (190 atoms): 33 to 42 s each on one H100.", "HSE06 in our DFT code: both charges' relaxations, the points of both curves, and the searches for lower electronic states (190 atoms): 323 s on one H100.", "HSE06 relaxation of the perfect supercell, and band edges in the primitive cell, in our DFT code (190 atoms): 22 s on one H200.", "HSE06 electron–phonon couplings with the band edges in our DFT code (190 atoms): 144 s on one H100.", "DD-r²SCAN in our DFT code: both charges' relaxations, the points of both curves, and the searches for lower electronic states (190 atoms): 481 s on one H100.", "DD-r²SCAN relaxation of the perfect supercell, and band edges in the primitive cell, in our DFT code (190 atoms): 14 s on one H200.", "HISS in our DFT code: both charges' relaxations, the points of both curves, and the searches for lower electronic states (190 atoms): 542 s on one H100.", "HISS relaxation of the perfect supercell, and band edges in the primitive cell, in our DFT code (190 atoms): 28 s on one H200.", "r²SCAN in our DFT code: both charges' relaxations, the points of both curves, and the searches for lower electronic states (190 atoms): 1,451 s on 32 vCPUs (AMD EPYC 9755).", "r²SCAN relaxation of the perfect supercell, and band edges in the primitive cell, in our DFT code (190 atoms): 12 s on 32 vCPUs (AMD EPYC)."]}